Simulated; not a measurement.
{"formula": "Pd6Cu5Te", "space_group": "Immm", "property": "Bader charges", "method": {"name": "r²SCAN, with Bader's analysis of the density", "program": "our DFT code", "known_error": "In our tests on over 100 crystals, our DFT code's and VASP's mean charges of an element differed by 0.01 e in the median, and by about 0.3 e at most, in perchlorates, where our DFT code's match a calculation with all the electrons."}, "notes": ["A Bader charge is not an oxidation state: in a salt it's usually smaller, and in an alloy it also counts how the atoms share the space.", "Our own script averages the atoms' charges, and gives any maximum of the density on a bond between two like atoms of a non-metal or metalloid to those atoms.", "Electrons between the atoms, as in an electride, count as an atom's unless the density has a maximum there.", "The values leave out spin–orbit coupling."], "structure": {"cell": {"a": 4.062, "b": 6.839, "c": 12.179}, "sites": [["Pd", "4g", 0, 0.2351, 0], ["Pd", "8l", 0, 0.2534, 0.3329], ["Cu", "2b", 0, 0.5, 0.5], ["Cu", "4i", 0, 0, 0.1707], ["Cu", "4j", 0.5, 0, 0.3233], ["Te", "2c", 0.5, 0.5, 0]], "relaxed_in": "r²SCAN", "starting_structure": "a calculated one from the Alexandria database"}, "values": {"mean_charges_e": {"Pd": -0.26, "Cu": 0.24, "Te": 0.34}, "mean_basin_volumes_Å3": {"Pd": 15.8, "Cu": 11.3, "Te": 17.9}}, "ground_state": {"method": "r²SCAN", "program": "our DFT code", "energy_above_hull_meV_per_atom": 23, "magnetic_order": "none"}, "run_times": {"this_property": ["Our DFT code, r²SCAN single point with Bader charges (12 atoms, 480 k-points): 61 s on 4 vCPUs (AMD EPYC)."]}}